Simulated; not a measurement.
{"formula": "LaB3O6", "space_group": "C2/c", "property": "infrared spectrum", "method": {"name": "r²SCAN, from the harmonic vibrations at Γ and the Born charges", "program": "dft", "known_error": "In our tests of r²SCAN on 200 measured infrared and Raman lines of 41 crystals, half of the frequencies were within 1.6% and nine in ten within 7%, soft ones worst, but no intensity was compared with a measurement."}, "notes": ["By symmetry, the optical modes are 14Ag + 16Bg, seen in Raman spectra alone; and 13Au + 14Bu, seen in infrared spectra alone.", "The lines are at their harmonic, transverse frequencies. Stability away from Γ wasn't calculated. Intensities are areas, averaged over directions and for a mole of the formula as it's written. A relative one has the largest as 100, and is null where symmetry forbids the line. Brackets give the direction of the field that is absorbed. Only the main shares of the kinetic energy are given. A line with no motion named may still stretch bonds.", "The remaining notes are on the crystal's structure and ground state.", "The gap in r²SCAN is typically 20 to 30% too narrow, by our tests."], "structure": {"cell": {"a": 9.943, "b": 8.177, "c": 6.515, "beta": 127.09}, "sites": [["La", "4e", 0, 0.1994, 0.25], ["B", "4e", 0, 0.7784, 0.25], ["B", "8f", 0.2264, 0.4304, 0.08], ["O", "8f", 0.1029, 0.3123, 0.9893], ["O", "8f", 0.1062, 0.1142, 0.7163], ["O", "8f", 0.2012, 0.4162, 0.4957]], "relaxed_in": "r²SCAN", "starting_structure": "a measured one from the Crystallography Open Database"}, "values": {"infrared_active_lines": 27, "strongest_line_cm-1": 1399, "its_intensity_km_per_mol": 2518, "total_intensity_km_per_mol": 10378, "highest_polar_longitudinal_frequency_cm-1": 1551, "lines": [{"frequency_cm-1": 106, "symmetry": "Bg", "relative_intensity": null, "raman_active": true, "kinetic_energy": "La 82%, O 16%"}, {"frequency_cm-1": 111, "symmetry": "Ag", "relative_intensity": null, "raman_active": true, "kinetic_energy": "La 87%"}, {"frequency_cm-1": 131, "symmetry": "Bg", "relative_intensity": null, "raman_active": true, "kinetic_energy": "O 65%, La 26%"}, {"frequency_cm-1": 144, "symmetry": "Bu (⊥ b)", "relative_intensity": 3, "raman_active": false, "kinetic_energy": "O 59%, La 30%"}, {"frequency_cm-1": 149, "symmetry": "Bg", "relative_intensity": null, "raman_active": true, "kinetic_energy": "O 79%, La 16%"}, {"frequency_cm-1": 160, "symmetry": "Au (∥ b)", "relative_intensity": 0, "raman_active": false, "kinetic_energy": "O 85%"}, {"frequency_cm-1": 161, "symmetry": "Ag", "relative_intensity": null, "raman_active": true, "kinetic_energy": "O 93%"}, {"frequency_cm-1": 170, "symmetry": "Bg", "relative_intensity": null, "raman_active": true, "kinetic_energy": "La 49%, O 46%"}, {"frequency_cm-1": 178, "symmetry": "Bu (⊥ b)", "relative_intensity": 11, "raman_active": false, "kinetic_energy": "La 46%, O 43%"}, {"frequency_cm-1": 195, "symmetry": "Au (∥ b)", "relative_intensity": 11, "raman_active": false, "kinetic_energy": "O 48%, La 42%"}, {"frequency_cm-1": 196, "symmetry": "Ag", "relative_intensity": null, "raman_active": true, "kinetic_energy": "O 85%"}, {"frequency_cm-1": 201, "symmetry": "Bu (⊥ b)", "relative_intensity": 0, "raman_active": false, "kinetic_energy": "O 90%"}, {"frequency_cm-1": 204, "symmetry": "Bg", "relative_intensity": null, "raman_active": true, "kinetic_energy": "O 75%, La 17%"}, {"frequency_cm-1": 224, "symmetry": "Bu (⊥ b)", "relative_intensity": 8, "raman_active": false, "kinetic_energy": "O 80%, La 16%"}, {"frequency_cm-1": 238, "symmetry": "Bg", "relative_intensity": null, "raman_active": true, "kinetic_energy": "O 79%"}, {"frequency_cm-1": 247, "symmetry": "Ag", "relative_intensity": null, "raman_active": true, "kinetic_energy": "O 84%"}, {"frequency_cm-1": 299, "symmetry": "Au (∥ b)", "relative_intensity": 1, "raman_active": false, "kinetic_energy": "O 97%"}, {"frequency_cm-1": 301, "symmetry": "Bu (⊥ b)", "relative_intensity": 1, "raman_active": false, "kinetic_energy": "O 91%"}, {"frequency_cm-1": 336, "symmetry": "Au (∥ b)", "relative_intensity": 0, "raman_active": false, "kinetic_energy": "O 87%"}, {"frequency_cm-1": 350, "symmetry": "Ag", "relative_intensity": null, "raman_active": true, "kinetic_energy": "O 82%, B 18%"}, {"frequency_cm-1": 352, "symmetry": "Bg", "relative_intensity": null, "raman_active": true, "kinetic_energy": "O 88%"}, {"frequency_cm-1": 373, "symmetry": "Au (∥ b)", "relative_intensity": 0, "raman_active": false, "kinetic_energy": "O 85%"}, {"frequency_cm-1": 454, "symmetry": "Bg", "relative_intensity": null, "raman_active": true, "kinetic_energy": "O 63%, B 37%"}, {"frequency_cm-1": 492, "symmetry": "Bu (⊥ b)", "relative_intensity": 2, "raman_active": false, "kinetic_energy": "O 93%"}, {"frequency_cm-1": 519, "symmetry": "Bu (⊥ b)", "relative_intensity": 11, "raman_active": false, "kinetic_energy": "O 80%, B 20%"}, {"frequency_cm-1": 520, "symmetry": "Ag", "relative_intensity": null, "raman_active": true, "kinetic_energy": "O 90%"}, {"frequency_cm-1": 522, "symmetry": "Ag", "relative_intensity": null, "raman_active": true, "kinetic_energy": "O 65%, B 35%"}, {"frequency_cm-1": 540, "symmetry": "Bg", "relative_intensity": null, "raman_active": true, "kinetic_energy": "O 80%, B 19%"}, {"frequency_cm-1": 544, "symmetry": "Ag", "relative_intensity": null, "raman_active": true, "kinetic_energy": "O 71%, B 29%"}, {"frequency_cm-1": 579, "symmetry": "Au (∥ b)", "relative_intensity": 1, "raman_active": false, "kinetic_energy": "O 80%, B 19%"}, {"frequency_cm-1": 610, "symmetry": "Au (∥ b)", "relative_intensity": 0, "raman_active": false, "kinetic_energy": "O 92%"}, {"frequency_cm-1": 612, "symmetry": "Bu (⊥ b)", "relative_intensity": 10, "raman_active": false, "kinetic_energy": "O 71%, B 29%"}, {"frequency_cm-1": 629, "symmetry": "Ag", "relative_intensity": null, "raman_active": true, "kinetic_energy": "O 75%, B 25%"}, {"frequency_cm-1": 662, "symmetry": "Bg", "relative_intensity": null, "raman_active": true, "kinetic_energy": "O 64%, B 36%"}, {"frequency_cm-1": 674, "symmetry": "Bu (⊥ b)", "relative_intensity": 6, "raman_active": false, "kinetic_energy": "B 78%, O 22%"}, {"frequency_cm-1": 751, "symmetry": "Au (∥ b)", "relative_intensity": 1, "raman_active": false, "kinetic_energy": "B 53%, O 47%"}, {"frequency_cm-1": 755, "symmetry": "Ag", "relative_intensity": null, "raman_active": true, "kinetic_energy": "O 55%, B 45%"}, {"frequency_cm-1": 763, "symmetry": "Bg", "relative_intensity": null, "raman_active": true, "kinetic_energy": "B 51%, O 49%"}, {"frequency_cm-1": 768, "symmetry": "Au (∥ b)", "relative_intensity": 5, "raman_active": false, "kinetic_energy": "O 62%, B 38%"}, {"frequency_cm-1": 803, "symmetry": "Au (∥ b)", "relative_intensity": 16, "raman_active": false, "kinetic_energy": "B 56%, O 44%"}, {"frequency_cm-1": 806, "symmetry": "Bg", "relative_intensity": null, "raman_active": true, "kinetic_energy": "B 61%, O 39%"}, {"frequency_cm-1": 869, "symmetry": "Bu (⊥ b)", "relative_intensity": 47, "raman_active": false, "kinetic_energy": "B 66%, O 34%", "motion": "stretches B–O"}, {"frequency_cm-1": 909, "symmetry": "Bg", "relative_intensity": null, "raman_active": true, "kinetic_energy": "B 52%, O 48%", "motion": "stretches B–O"}, {"frequency_cm-1": 911, "symmetry": "Ag", "relative_intensity": null, "raman_active": true, "kinetic_energy": "B 57%, O 43%", "motion": "stretches B–O"}, {"frequency_cm-1": 945, "symmetry": "Bu (⊥ b)", "relative_intensity": 38, "raman_active": false, "kinetic_energy": "O 61%, B 39%", "motion": "stretches B–O"}, {"frequency_cm-1": 1037, "symmetry": "Au (∥ b)", "relative_intensity": 40, "raman_active": false, "kinetic_energy": "O 65%, B 35%", "motion": "stretches B–O"}, {"frequency_cm-1": 1075, "symmetry": "Ag", "relative_intensity": null, "raman_active": true, "kinetic_energy": "O 95%", "motion": "stretches B–O"}, {"frequency_cm-1": 1089, "symmetry": "Bg", "relative_intensity": null, "raman_active": true, "kinetic_energy": "B 53%, O 47%", "motion": "stretches B–O"}, {"frequency_cm-1": 1090, "symmetry": "Bu (⊥ b)", "relative_intensity": 12, "raman_active": false, "kinetic_energy": "B 56%, O 44%", "motion": "stretches B–O"}, {"frequency_cm-1": 1159, "symmetry": "Bu (⊥ b)", "relative_intensity": 71, "raman_active": false, "kinetic_energy": "B 67%, O 33%", "motion": "stretches B–O"}, {"frequency_cm-1": 1178, "symmetry": "Ag", "relative_intensity": null, "raman_active": true, "kinetic_energy": "B 79%, O 21%", "motion": "stretches B–O"}, {"frequency_cm-1": 1199, "symmetry": "Bg", "relative_intensity": null, "raman_active": true, "kinetic_energy": "B 65%, O 35%", "motion": "stretches B–O"}, {"frequency_cm-1": 1284, "symmetry": "Au (∥ b)", "relative_intensity": 2, "raman_active": false, "kinetic_energy": "B 57%, O 43%", "motion": "stretches B–O"}, {"frequency_cm-1": 1377, "symmetry": "Bu (⊥ b)", "relative_intensity": 12, "raman_active": false, "kinetic_energy": "B 73%, O 27%", "motion": "stretches B–O"}, {"frequency_cm-1": 1399, "symmetry": "Au (∥ b)", "relative_intensity": 100, "raman_active": false, "kinetic_energy": "B 71%, O 29%", "motion": "stretches B–O"}, {"frequency_cm-1": 1411, "symmetry": "Ag", "relative_intensity": null, "raman_active": true, "kinetic_energy": "B 69%, O 31%", "motion": "stretches B–O"}, {"frequency_cm-1": 1417, "symmetry": "Bg", "relative_intensity": null, "raman_active": true, "kinetic_energy": "B 73%, O 27%", "motion": "stretches B–O"}]}, "ground_state": {"method": "r²SCAN", "program": "dft", "energy_above_hull_meV_per_atom": 7, "magnetic_order": "none"}, "notes_on_the_results": {"notes": ["The Born charges, as means over directions and each element's atoms, are 4.17 for La, 2.44 for B and −1.91 for O."]}, "run_times": {"this_property": ["r²SCAN DFPT Γ-point phonons, permittivity and Born charges with their ground state (20 atoms, 48 k-points, 48-point k-mesh for the density and further k-points of its own for the field's response): 25 s on 16 vCPUs (AMD EPYC)."]}}